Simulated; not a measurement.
{"defect": "a dangling bond on Si, backed by three Si (a centre of the Pb family)", "passivant": "OH", "place": "0.9 Å into the Si from interface 1, Si(001) under Si₄O₅N₂", "stack": "Si₄O₅N₂ on Si(001)", "series": ["one dangling bond's passivants (at H119, a dangling bond on Si, backed by three Si (a centre of the Pb family)) in a stack of Si₄O₅N₂ on Si(001), by the passivant", "OH on the dangling bonds in a stack of Si₄O₅N₂ on Si(001)"], "model": "The clean cell has 236 atoms and is 11.5 × 11.5 Å in the plane. It repeats 18 Å of Si and 11 Å of amorphous Si₄O₅N₂, with no vacuum. In the plane the Si has r²SCAN's lattice constant (a = 5.444 Å). The film is one small, fully bonded network of about 2.4 g/cm³, which stands in for the glass. The channel's atoms with one, two and three bonds to O or N number 4, 4 and 1 at interface 1, and 4, 5 and 3 at interface 2. The cell is one of 48 networks that were annealed by switching bonds under a model of springs, with six H atoms on chosen sorts of site. The learned potential PET-MAD relaxed the lowest, and r²SCAN chose among eight for a low energy, a clean gap, a small field in the channel and a usual density. The cell was aged until 47 anneals and pushes with PET-MAD proposed nothing that r²SCAN put 0.01 eV lower. r²SCAN then relaxed its atoms and its period. A real interface has many local structures, and this is only one.", "method": "Plane-wave PAW DFT in our DFT code, with waves that fade out about a cutoff of 510 eV and end at 561, the one k-point (¼, ¼, ¼) and 0.01 eV of Gaussian smearing. The meta-GGA r²SCAN and the screened hybrid HSE06 each relaxed all the atoms, at a fixed lattice. The learned potential PET-MAD, which knows no charge, relaxed 10 starts of the bare defect and 48 with the passivant, and proposed their forms. Rough neutral single points, and then the relaxed states' orbitals, suggested which charges could be stable with the Fermi level between about -1.6 and 2.7 eV on HSE06's scale below. No charge past ±4 was tried, nor past ±2 in a cell that differs from the clean one only by an O atom or an added H. r²SCAN relaxed the likeliest forms, and any that were built by rule, with the charge +1, 0 or −1 when bare and 0 with the passivant. In each charge that the passivated one held, it also relaxed any new form among the lowest two that another learned potential found from those forms and 32 or more distortions. For the passivated defect that search had two rounds, whose starts and forms are counted together, repeats included. The second had more and other distortions, and handed up to twice as many forms to r²SCAN. HSE06 relaxed the lowest of them, and further starts. Each charge's lowest state was then solved again with a free spin and a search for lower electronic states. A charge counts only if it stays at the defect, and its periodic images are removed by this study's own solution of Komsa and Pasquarello's model for layered dielectrics. The single points are only of the charges that HSE06 holds. So small a cell can't show a shallow level. A layer's band edges are calculated apart, in the same functional on a k-mesh, and lined up by the potential at its inner atoms. They are the bulk material's, and lack a thin layer's confinement, though a monolayer's are those of the lone sheet. A crystal's have r²SCAN's shift from spin–orbit coupling, which nothing else has, and a glass's lie in the tails of its bands. No energy has vibrations or temperature.", "known_errors": "Against 10 measured activation energies of H₂'s reaction with dangling bonds and of the H's loss, with zero-point terms, HSE06 was 0.35 eV off on average (16% of their size). That missed our marks, but beat predicting no change between like cases. The others' mean misses were: HISS 0.36 eV (17%), r²SCAN 0.39 eV (18%). At the Si and Ge of a channel, its barriers counted from H₂ in the gas were on average 0.33 eV too low (21%), and its energies to free an H atom 0.48 eV too high (18%). Some of the measured barriers count from H₂ dissolved in the oxide, which could move that first error by 0.1 eV (6%) either way. Those are all in Si, SiGe, SiC or SiO₂, and no other material's, passivant's or step's energy was checked. r²SCAN's anharmonic X–H stretches were on average 2.6% from 12 measured ones, some of them on free surfaces. That failed our check, as it did no better between like cases than predicting no change. Against 10 measured levels of dangling bonds at Si and SiC under SiO₂, HSE06 was 0.58 eV off on average (28% of the gap). That failed our check, as it did no better between like cases than predicting no change. On Si its +1/0 levels were on average 0.31 eV too low (28%), and its 0/−1 levels 0.13 eV too high (12%). On SiC those of a C adatom over a second-layer C, which may not be the measured centre, were 2.01 eV too high (62%). Against 46 measured levels of main-group defects in bulk crystals, placed in the middle of such stacks' channels, HSE06 gave a value for 43, and was 0.13 eV off on average (7% of the gap). That missed our marks, but beat predicting no change between like cases. Against 24 measured levels of transition metals placed likewise, HSE06 was 0.18 eV off on average (13% of the gap). That passed our check. Against 9 measured levels in insulators, which are less surely assigned, HSE06 gave a value for 7, and was 0.54 eV off on average (8% of the insulator's calculated gap), mostly too low. That missed our marks, but beat predicting no change between like cases. Against 36 measured valence offsets at insulators, HSE06 was 0.73 eV off on average (36% of their size), mostly too low. That missed our marks, but beat predicting no change between like cases. HSE06's isotropic hyperfine couplings were a median of 22% from 9 measured ones. That missed our marks, but beat predicting no change between like cases. A 4×4 k-mesh moved r²SCAN's formation energies of seven defects by up to 0.03 eV (about 1%) in a stack on Si that is 12 Å wide, and a Si vacancy's by 0.18 eV (about 5%) in one of 11 Å. The search for forms had one round unless the method says two, and it can miss a lower one, above all in a glass. After one round, a harder search put some charge over 0.1 eV lower in r²SCAN in 18 of 70 random defects, by 0.55 eV on average (19% of those formation energies) and up to 1.3. After two, a third round did so in 8 of 50 others, by 0.47 eV on average (23% of those formation energies) and up to 1.0. A state with fewer than two unpaired electrons had our DFT code's light search for lower electronic states, and its standard one lowered none of 180 such states. In 139 defects, VASP's r²SCAN levels on the same structures differed by 0.02 eV on average (0.8% of the first layer's HSE06 gap). In 73 cases drawn at random, a wider search from another seed found a passivated form over 0.1 eV lower in r²SCAN for 21, by up to 3.44 eV (74% of its binding energy). In 69 cases, VASP's r²SCAN binding energy on the same structures differed by 0.03 eV on average (0.5%).", "notes": ["The stack was built round an H atom at this site, so a larger passivant may have less room than one that was there as the insulator grew.", "In each charge the search preferred forms in which the passivant stays as a cap on that atom. One with other bonds can be lower.", "Bare: At a level outside the gap of Si, one of the two charges would in time give its carrier to those bands. It stays at the defect here, since this thin cell's gap is wider or its own atoms hold it.", "With the passivant: No other charge was run, as no form had an orbital at the defect that could take one in that range. This cell can't show a shallow level."], "conventions": "Edges, levels and orbitals count from each functional's own valence edge of Si, where that layer comes nearest to the bare defect. A built-in field makes that edge vary with depth, which moves any energy that changes the charge. A binding energy is what it takes to remove the passivant, and a reaction energy is negative where passivation gives energy off. An energy at an edge or at mid-gap has the Fermi level there in Si, and each defect in its lowest held charge. Atoms keep their numbers in the clean stack, added ones follow those, and z runs across the layers. Each near atom is at its periodic image nearest the defect, so a bond may cross the cell's edge. An IAO charge is an atom's charge in our DFT code's intrinsic atomic orbitals.", "band_edges_eV": {"HSE06": {"Si": {"valence": 0.0, "conduction": 1.13}, "amorphous Si₄O₅N₂": {"valence": -2.5, "conduction": 3.51}}, "HISS": {"Si": {"valence": 0.0, "conduction": 1.41}, "amorphous Si₄O₅N₂": {"valence": -2.82, "conduction": 4.04}}, "TASK": {"Si": {"valence": 0.0, "conduction": 1.0}, "amorphous Si₄O₅N₂": {"valence": -2.38, "conduction": 4.25}}, "r²SCAN": {"Si": {"valence": 0.0, "conduction": 0.76}, "amorphous Si₄O₅N₂": {"valence": -2.1, "conduction": 2.94}}, "G₀W₀ from HSE06, in the bulk crystal, on HSE06's scale, with no like correction to the defect's levels": {"known_error": "G₀W₀'s edges aren't shown to be better than the hybrids'. It has no vertex terms or vibrations, its gap of Si is 1.41 eV, or 26% over the 1.12 measured at room temperature, and a start from r²SCAN made seven crystals' gaps 6 to 15% narrower.", "Si": {"valence": -0.55, "conduction": 0.86}}}, "binding_energy_eV": {"against a free OH radical": {"with both in charge 0": {"HSE06": 3.79, "HISS": 3.84, "r²SCAN": 3.88}, "at the valence edge": {"HSE06": 3.79, "HISS": 3.84, "r²SCAN": 3.88}, "at mid-gap": {"HSE06": 3.79, "HISS": 3.84, "r²SCAN": 3.88}, "at the conduction edge": {"HSE06": 3.74, "HISS": 3.84, "r²SCAN": 3.88}}}, "reaction_energy_at_mid-gap_eV": {"exchanging atoms with O₂ molecules and H₂ molecules": {"HSE06": -3.4, "HISS": -3.61, "r²SCAN": -3.43}, "from H₂O, giving off 1/2 H₂": {"HSE06": -0.78, "HISS": -0.85, "r²SCAN": -0.95}}, "effect on the gap of Si": {"bare, it has a deep level in the gap; with the passivant, it is neutral across the gap": ["HSE06"], "bare, it is neutral across the gap; with the passivant, it is neutral across the gap": ["HISS", "r²SCAN"]}, "lowest_held_charges_as_the_Fermi_level_rises_through_that_gap": {"bare": {"HSE06": ["0", "−1"], "HISS": ["0"], "TASK": ["0", "−1"], "r²SCAN": ["0"]}, "passivated": {"HSE06": ["0"], "HISS": ["0"], "r²SCAN": ["0"]}}, "charge_transition_levels_eV": {"bare": {"+1/0": {"HSE06": -0.16, "HISS": -0.07, "TASK": -0.35}, "0/−1": {"HSE06": 1.08, "HISS": 1.42, "TASK": 0.94, "r²SCAN": 0.83}}, "passivated": "No deep level was found."}, "agreement_of_the_functionals": {"spread_of_the_binding_energy_at_mid-gap": "0.09 eV, or 2% of HSE06's binding energy", "all_give_the_reaction_with_the_elements_one_sign": true, "all_give_one_effect_on_the_gap": false}, "bare_at_mid-gap_in_HSE06": [{"charge": "0", "net_spin_moment_mu_B": 1, "atoms": [{"atom": "Si112", "bonds_angstrom": {"Si103": 2.292, "Si104": 2.311, "Si118": 2.33}, "bond_angles_degrees": [116.6, 119.2, 124.2], "iao_charge": -0.13, "iao_charge_in_the_clean_stack": -0.01}], "largest_move_of_a_host_atom_angstrom": {"within 5 Å": 0.31, "beyond": 0.02}, "hirshfeld_spins": {"Si112": 0.58}, "hyperfine_couplings_MHz": [{"atom": "Si112", "isotope": "Si-29", "isotropic": -100.7, "principal_values": [-250.7, -26.3, -25.3]}, {"atom": "Si94", "isotope": "Si-29", "isotropic": -36.2, "principal_values": [-42.1, -33.6, -32.9]}, {"atom": "Si118", "isotope": "Si-29", "isotropic": 35.6, "principal_values": [32.3, 34.5, 40.0]}, {"atom": "Si93", "isotope": "Si-29", "isotropic": -33.9, "principal_values": [-39.4, -31.3, -30.8]}], "localised_orbitals": [{"eV": -0.19, "spin": "up", "filling": 1.0, "share_on_the_near_atoms": 0.6, "largest_shares": {"Si112": 0.35}}, {"eV": 1.33, "spin": "down", "filling": 0.0, "share_on_the_near_atoms": 0.54, "largest_shares": {"Si112": 0.3}}], "included_correction_for_periodic_images_eV": 0.0}], "passivated_in_HSE06": [{"charge": "0", "net_spin_moment_mu_B": 0, "atoms": [{"atom": "O237", "bonds_angstrom": {"H238": 0.964, "Si112": 1.677}, "bond_angles_degrees": [108.8], "iao_charge": -0.84}, {"atom": "H238", "bonds_angstrom": {"O237": 0.964}, "iao_charge": 0.37}, {"atom": "Si112", "bonds_angstrom": {"O237": 1.677, "Si103": 2.323, "Si104": 2.343, "Si118": 2.363}, "bond_angles_degrees": [91.8, 95.7, 100.3, 115.8, 117.9, 123.1], "iao_charge": 0.44, "iao_charge_in_the_clean_stack": -0.01}], "new_bonds_angstrom": {"Si112–O237": 1.68, "O237–H238": 0.96}, "largest_move_of_a_host_atom_angstrom": {"within 5 Å": 0.15, "beyond": 0.03}, "included_correction_for_periodic_images_eV": 0.0, "near_atoms_angstrom": {"O237": [0.17, 0.46, -0.24], "H238": [-0.33, 0.75, 0.53], "Si112": [0.16, -1.21, -0.3], "Si118": [0.26, -1.38, 2.06], "N134": [-0.54, 0.23, 2.57], "Si103": [-1.79, -1.56, -1.51], "O222": [0.36, 2.57, 1.3], "Si104": [2.16, -1.42, -1.5], "O213": [-2.89, -0.17, 1.21], "Si109": [0.12, 3.16, -0.24], "Si180": [0.34, 1.8, 2.74], "N139": [1.97, -1.38, 2.31], "Si100": [-1.85, 2.37, -1.47], "Si93": [-1.76, 0.43, -2.83], "Si157": [-2.26, 0.04, 2.71], "Si97": [2.07, 0.54, -2.84], "Si105": [2.02, 2.55, -1.55], "Si117": [-3.46, -1.33, 0.16], "N132": [1.89, 1.26, 3.27], "N129": [-0.38, -2.86, 2.79], "Si113": [3.99, -1.32, 0.02]}}], "hydrogen's_vibrations_in_r²SCAN": {"charge": "0", "stretches_with_only_that_bond's_atoms_moving_per_cm": [{"bond": "O237–H238", "length_angstrom": 0.966, "with_H": {"harmonic": 3679, "anharmonic_fundamental": 3474}, "with_D": {"harmonic": 2678, "anharmonic_fundamental": 2569}}]}, "higher_forms_with_the_passivant": {"charge 0": {"r²SCAN": [{"eV_higher": 0.15, "net_spin_moment_mu_B": 0, "new_bonds_angstrom": {"Si112–O237": 1.68, "O237–H238": 0.97}}]}}, "run_times": ["r²SCAN relaxation in our DFT code, 12 runs (235 to 237 atoms): 60 to 481 s each on 16 vCPUs (AMD EPYC, Intel Xeon).", "search of the defect's forms with the learned potential PET-MAD, 3 runs (235 to 237 atoms): 273 to 576 s each on 16 vCPUs (AMD EPYC, Intel Xeon).", "r²SCAN single point with a search for lower states in our DFT code, 8 runs (235 to 237 atoms): 84 to 354 s each on 16 vCPUs (AMD EPYC, Intel Xeon).", "r²SCAN rough single points on the proposed forms in our DFT code, 4 runs (235 to 237 atoms): 49 to 296 s each on 16 vCPUs (AMD EPYC, Intel Xeon).", "HSE06 relaxation in our DFT code, 2 runs (236 to 237 atoms): 245 to 304 s each on 16 vCPUs (AMD EPYC, Intel Xeon).", "HSE06 single point with a search for lower states in our DFT code, 4 runs (235 to 236 atoms): 29 to 34 s each on one H200.", "HSE06 relaxation in our DFT code, 3 runs (235 atoms): 13 to 20 s each on one H200.", "HISS single point with a search for lower states in our DFT code, 3 runs (235 to 236 atoms): 48 to 75 s each on one H200.", "HISS single point with a search for lower states in our DFT code (235 atoms): 53 s on one H100.", "TASK single point with a search for lower states in our DFT code, 4 runs (235 to 236 atoms): 90 to 273 s each on 16 vCPUs (AMD EPYC).", "relaxations with a learned potential, and not DFT, 2 runs (237 atoms): 7 to 11 s each on one shared H100.", "HSE06 single point with a search for lower states in our DFT code (237 atoms): 643 s on 32 vCPUs (AMD EPYC).", "HISS single point with a search for lower states in our DFT code (237 atoms): 453 s on 32 vCPUs (AMD EPYC).", "r²SCAN displacements of hydrogen in our DFT code (237 atoms): 420 s on 16 vCPUs (Intel Xeon)."]}